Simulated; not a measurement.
{"formula": "Ba4MgGa3", "space_group": "Pmm2", "property": "plasma frequency and Fermi velocity", "method": {"name": "r²SCAN", "program": "The DFT code and BoltzTraP2 26.3.1", "known_error": "In our tests on 28 metals, its plasma frequencies missed the measured ones by 13% in the median and were mostly too high, most of all in the magnets Fe and FeSn, at 1.7 and 2.6 times the measured."}, "notes": ["BoltzTraP2 interpolated the bands from 180 irreducible k-points. The sums over the Fermi surface are at 300 K, without spin–orbit coupling. The plasma frequency is Drude's, unscreened. All electrons are taken to have one mean free path λ, which isn't calculated. Correlations that make electrons heavier are left out.", "These are the figures of the magnetic order that is given, and can change much with that order."], "values": {"plasma_frequency_eV": 1.9, "rms_fermi_velocity_1e5_m_per_s": 2.37, "resistivity_times_mean_free_path_1e-16_ohm_m2": 34.6, "lowest_plasma_frequency_eV": 1.19, "highest_plasma_frequency_eV": 2.71, "resistivity_times_mean_free_path_along_best_axis_1e-16_ohm_m2": 18.7, "resistivity_times_mean_free_path_along_worst_axis_1e-16_ohm_m2": 69.3}, "structure": {"cell": {"a": 4.749, "b": 5.406, "c": 11.553}, "sites": [["Ba", "1a", 0, 0, 0], ["Ba", "1b", 0, 0.5, 0.4793], ["Ba", "1c", 0.5, 0, 0.2806], ["Ba", "1d", 0.5, 0.5, 0.7818], ["Mg", "1a", 0, 0, 0.6761], ["Ga", "1b", 0, 0.5, 0.1857], ["Ga", "1c", 0.5, 0, 0.5754], ["Ga", "1d", 0.5, 0.5, 0.0858]], "relaxed_in": "r²SCAN", "starting_structure": "a calculated one from the Alexandria database"}, "ground_state": {"method": "r²SCAN", "program": "dft", "energy_above_hull_meV_per_atom": 72, "magnetic_order": "antiferromagnetic"}, "notes_on_the_results": {"notes": ["The plasma frequency is 2.71 eV along a, 1.43 along b and 1.19 along c, with a root mean square of 1.90. On their own k-mesh, these sums have 0.91 states per eV and atom at the Fermi level.", "The resistivity times λ is 18.7 × 10⁻¹⁶ Ω m² along a, 53.1 along b and 69.3 along c, with a harmonic mean of 34.6.", "The remaining notes are on the crystal's structure and ground state.", "Each spin is spread over several atoms or lies between them. The spin density's absolute value adds up to 0.73 μB per formula unit, and the moments within atomic spheres, without their signs, to 0.05. The state that counts as parallel spins has a net moment of 1.05 μB per formula unit. DFT often gives a metal weak moments that the real one lacks, so this one's may not be real."]}, "run_times": {"this_property": ["r²SCAN single point with band energies, 5 runs (16 atoms, 168 k-points, spin-polarised): from 2.2 min (bands at 320 k-points) to 13 min (bands at 75 k-points) on 16 vCPUs, summing to 32 min.", "BoltzTraP2, band interpolation and Boltzmann transport, 3 runs (16 atoms, 20 bands): from 4 s (36 irreducible k-points) to 4 s (180 irreducible k-points) on 16 vCPUs, summing to 12 s.", "Together these used 8.7 vCPU-hours."]}}